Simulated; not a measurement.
{"formula": "V3Zn3Al", "space_group": "P6_3/m", "property": "Bader charges", "method": {"name": "r²SCAN, with Bader's analysis of the density", "program": "our DFT code", "known_error": "In our tests on over 100 crystals, our DFT code's and VASP's mean charges of an element differed by 0.01 e in the median, and by about 0.3 e at most, in perchlorates, where our DFT code's match a calculation with all the electrons."}, "notes": ["Sites are numbered by element in the order of the structure's list, and are given only where an element's atoms differ by 0.05 e or more.", "A range is over the atoms of one site, which the magnetic order or its distortion makes unlike.", "A Bader charge is not an oxidation state: in a salt it's usually smaller, and in an alloy it also counts how the atoms share the space.", "Our own script averages the atoms' charges, and gives any maximum of the density on a bond between two like atoms of a non-metal or metalloid to those atoms.", "Electrons between the atoms, as in an electride, count as an atom's unless the density has a maximum there.", "The remaining notes are on the crystal's structure and ground state.", "r²SCAN can give a metal moments that are too large, or that the real one lacks, and can choose the wrong order.", "r²SCAN's large moments on V made several metals' volumes over 5% too large in our tests."], "caution": "The crystal's structure or ground state is in some doubt; see the notes after the results.", "structure": {"cell": {"a": 7.208, "c": 4.372}, "sites": [["V", "6h", 0.4735, 0.0996, 0.25], ["Zn", "6h", 0.047, 0.8096, 0.25], ["Al", "2c", "1/3", "2/3", 0.25]], "relaxed_in": "r²SCAN", "starting_structure": "a calculated one from the Alexandria database"}, "values": {"mean_charges_e": {"V": 0.37, "Zn": -0.4, "Al": 0.09}, "charges_of_unlike_sites_e": {"V": {"from": 0.31, "to": 0.4}}, "mean_basin_volumes_Å3": {"V": 13.2, "Zn": 15.0, "Al": 13.7}}, "ground_state": {"method": "r²SCAN", "program": "our DFT code", "energy_above_hull_meV_per_atom": 83, "magnetic_order": "antiferromagnetic"}, "notes_on_the_results": {"notes": ["The remaining notes are on the crystal's structure and ground state.", "In its magnetic order, a distortion strains the crystal by up to 1.0% and shifts atoms by up to 0.09 Å, which is averaged out in the structure that is given."]}, "run_times": {"this_property": ["Our DFT code, r²SCAN single point with Bader charges (14 atoms, 528 k-points, spin-polarised): 3.3 min on 16 vCPUs (AMD EPYC)."]}}